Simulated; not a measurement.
{"formula": "BaAg2MgV2O8", "space_group": "P-3", "property": "Seebeck coefficient against doping and temperature", "of": {"carriers": "holes"}, "method": {"name": "Boltzmann equation at a constant relaxation time, on HSE06's bands with spin–orbit coupling, as our own script fitted them to its levels and r²SCAN's", "program": "The DFT code and BoltzTraP2 26.3.1"}, "notes": ["BoltzTraP2 interpolated the bands from 239 k-points that symmetry leaves distinct, and misses further points near the edges by about 1 meV.", "Each mass is that of one parabolic band with as many holes and the same conductivity or Seebeck coefficient.", "While one sign of carrier conducts, the coefficient depends on how the relaxation time changes with energy, and not on its length. The second set of values has scattering in proportion to the density of states, which in doped crystals missed measurements by more, nearly always falling short, and sometimes had the wrong sign.", "Doping only moves the Fermi level in the static crystal's bands, which is crude at 10²¹ per cm³. Phonon drag and polarons are left out, and whether the crystal can be so doped or so heated isn't calculated.", "The remaining notes are on the crystal's structure and ground state.", "r²SCAN puts Cu's and Ag's filled d levels too high, so such a compound's gap is typically 0.8 to 1.5 eV too narrow, and can close."], "caution": "Some of these results are doubtful; see the notes after them.", "structure": {"cell": {"a": 5.509, "c": 7.215}, "sites": [["Ag", "2d", "1/3", "2/3", 0.3175], ["Ba", "1a", 0, 0, 0], ["Mg", "1b", 0, 0, 0.5], ["V", "2d", "1/3", "2/3", 0.7489], ["O", "2d", "1/3", "2/3", 0.9815], ["O", "6g", 0.0897, 0.3331, 0.6757]], "relaxed_in": "r²SCAN", "starting_structure": "a calculated one from the Materials Cloud three-dimensional crystals database, as copied in the data set Massive Atomic Diversity"}, "values": {"net_doping_per_cm3": [1e+18, 1e+19, 1e+20, 1e+21], "seebeck_coefficient_microvolt_per_K": {"300 K": [796, 597, 399, 201], "600 K": [842, 643, 445, 245], "900 K": [861, 663, 464, 264]}, "seebeck_coefficient_with_scattering_by_density_of_states_microvolt_per_K": {"300 K": [776, 578, 380, 187], "600 K": [852, 654, 456, 260], "900 K": [884, 686, 488, 290]}, "seebeck_coefficient_by_axis_microvolt_per_K": {"a": {"300 K": [795, 597, 398, 200], "600 K": [840, 642, 444, 244], "900 K": [860, 662, 463, 263]}, "c": {"300 K": [832, 634, 437, 246], "600 K": [886, 688, 489, 290], "900 K": [900, 701, 503, 302]}}, "conductivity_over_relaxation_time_1e18_per_ohm_m_s": {"300 K": [0.008, 0.08, 0.79, 7.6], "600 K": [0.0062, 0.062, 0.62, 6.0], "900 K": [0.0051, 0.051, 0.51, 5.0]}, "conductivity_over_relaxation_time_by_axis_1e18_per_ohm_m_s": {"a": {"300 K": [0.012, 0.12, 1.2, 11], "600 K": [0.0091, 0.091, 0.9, 8.7], "900 K": [0.0075, 0.075, 0.75, 7.2]}, "c": {"300 K": [0.00038, 0.0038, 0.038, 0.39], "600 K": [0.00042, 0.0042, 0.042, 0.43], "900 K": [0.00043, 0.0043, 0.043, 0.43]}}, "fermi_level_below_the_valence_band_top_eV": {"300 K": [-0.19, -0.13, -0.07, 0.0], "600 K": [-0.42, -0.3, -0.18, -0.05], "900 K": [-0.66, -0.48, -0.3, -0.12]}, "conductivity_mass_in_electron_masses": {"300 K": [3.5, 3.5, 3.6, 3.7], "600 K": [4.6, 4.6, 4.6, 4.7], "900 K": [5.5, 5.5, 5.5, 5.7]}, "seebeck_mass_in_electron_masses": {"300 K": [10, 10, 10, 9.7], "600 K": [7.4, 7.4, 7.4, 7.0], "900 K": [5.7, 5.7, 5.7, 5.5]}, "highest_power_factor_over_relaxation_time_1e10_W_per_m_K2_s": {"300 K": 31, "600 K": 36, "900 K": 35}, "doping_at_that_power_factor_per_cm3": {"300 K": 1e+21, "600 K": 1e+21, "900 K": 1e+21}, "seebeck_coefficient_at_that_power_factor_microvolt_per_K": {"300 K": 201, "600 K": 245, "900 K": 264}, "gap_of_these_bands_eV": 4.39}, "ground_state": {"method": "r²SCAN", "program": "dft", "energy_above_hull_meV_per_atom": 0, "magnetic_order": "none"}, "notes_on_the_results": {"notes": ["The bands are r²SCAN's, corrected by a fit to HSE06's own levels at 48 k-points. Near the edges the fit misses a point that is left out of it by about 9 meV, on average.", "The bands have a gap of 4.39 eV, against a gap of 3.22 eV in r²SCAN with spin–orbit coupling.", "Within 0.3 eV of their top, the valence bands have maxima at M (3 valleys) and at M (3 valleys, 0.02 eV lower). Valleys with a barrier of under 15 meV between them count as one.", "The values without an axis are for grains of all orientations side by side. It can conduct under 5% as well along c as it does at best, so the coefficient there is of little use.", "The highest power factor is sought among the dopings of 10¹⁷ to 10²¹ per cm³ that give the coefficient the carriers' own sign, and leave the Fermi level within 0.5 eV of the gap. At 300, 600 and 900 K it is still rising at one of those limits."], "on_the_method": {"known_error": "In our only tests with gaps over 1 eV in r²SCAN, on three oxides and TiCoSb, whose gaps reach 2.2 eV, it fell short of all 14 measured coefficients, typically by a third."}}, "run_times": {"this_property": ["r²SCAN+SOC single point with band energies, 7 runs (14 atoms, 4×4×4 k-mesh): from 8 s (bands at 8 k-points) to 40 s (bands at 96 k-points) on 16 vCPUs (AMD EPYC), summing to 2.4 min.", "Gaussian-process model of a hybrid's correction to the bands, 4 runs: 2 to 3 s each on 4 vCPUs (Intel Xeon), summing to 9 s.", "HSE06+SOC single point with band energies, 3 runs (14 atoms, 18 k-points, light settings): from 89 s (bands at 12 k-points) to 2.0 min (bands at 18 k-points) on 16 vCPUs (AMD EPYC), summing to 5.0 min.", "BoltzTraP2, band interpolation and Boltzmann transport (14 atoms, 15 bands, 239 irreducible k-points): 6 s on 4 vCPUs (Intel Xeon).", "BoltzTraP2, band interpolation and search for valleys (14 atoms, 15 bands, 239 irreducible k-points): 3 s on 4 vCPUs (Intel Xeon).", "Together these used 2.0 vCPU-hours."]}}